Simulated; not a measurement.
{"formula": "K2Ac2PaTe6", "space_group": "C2/m", "property": "band gap", "method": {"name": "HSE06, without phonons or spin–orbit coupling", "program": "dft", "known_error": "We have no test on such magnets, and in our tests on four magnetic dioxides of actinides HSE06 missed the measured gap by 0.3 eV on average."}, "notes": ["Spin–orbit coupling, which is left out, splits a partly filled f shell, and may change this gap markedly.", "Coordinates of k are in the reciprocal axes of the conventional cell.", "The remaining notes are on the crystal's structure and ground state.", "Few compounds of Pa have been made, so a missing competing phase is likelier than usual.", "A partly filled 5f shell has several states in r²SCAN, and a calculation can end in one that is up to 0.1 eV per atom above the lowest, with another gap and another ranking of the magnetic orders.", "r²SCAN+rVV10 can choose the wrong magnetic order, or give one to a crystal that really has none."], "caution": "The crystal's structure or ground state is in some doubt; see the notes after the results.", "structure": {"cell": {"a": 8.196, "b": 14.007, "c": 8.565, "beta": 108.97}, "sites": [["K", "4g", 0, 0.1727, 0], ["Ac", "4h", 0, 0.3338, 0.5], ["Pa", "2c", 0, 0, 0.5], ["Te", "4i", 0.236, 0, 0.2796], ["Te", "8j", 0.2337, 0.1564, 0.7218]], "relaxed_in": "r²SCAN+rVV10", "starting_structure": "a calculated one from the Alexandria database"}, "values": {"band_gap_eV": 2.4, "gap_type": "direct", "valence_top_at": "zone-boundary point k = (0, 1, 0)", "conduction_bottom_at": "zone-boundary point k = (0, 1, 0)", "least_direct_gap_eV": 2.4, "band_gap_with_spin_orbit_eV": null}, "ground_state": {"method": "r²SCAN+rVV10", "program": "dft", "energy_above_hull_meV_per_atom": 41, "band_gap_eV": 0.92, "band_gap_with_spin_orbit_eV": 0.74, "magnetic_order": "ferromagnetic", "kind_of_order_is_decided_in_this_method": false}, "notes_on_the_results": {"notes": ["Both edges belong to the majority spin.", "HSE06 with spin–orbit coupling isn't set up here for magnets. The change that the coupling makes in r²SCAN+rVV10 would leave a gap of 2.22 eV, but what it does to this partly filled shell there needn't hold in HSE06.", "The remaining notes are on the crystal's structure and ground state.", "The ground state's moments on protactinium are the spins alone, without the orbital moments that spin–orbit coupling brings. The real moments on protactinium, and their order, may be quite different, or they may vanish.", "The magnetic order is undecided, since the lowest states are too close to rank with confidence. The spins lie 8.1 Å or more apart and hardly couple, so they would be paramagnetic at all but the lowest temperatures."]}, "run_times": {"this_property": ["HSE06 single point with band energies, 2 runs (11 atoms, 12 k-points, bands at 3 k-points, spin-polarised): 3.6 to 4.0 min each on 32 vCPUs (Intel Xeon).", "PBEsol+U single point, 2 runs (11 atoms, 6 k-points, spin-polarised): 33 to 71 s each on 4 vCPUs (Intel Xeon).", "PBEsol+U search for the lowest filling of the orbitals (11 atoms, 6 k-points, spin-polarised, light settings): 4.5 min on 4 vCPUs (Intel Xeon).", "Together these used 4.4 vCPU-hours."]}}